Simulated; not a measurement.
{"formula": "CaMn3O(PO4)3", "space_group": "P2_1/m", "property": "phonon spectrum", "method": {"name": "harmonic phonons by finite displacements in r²SCAN+U", "program": "The DFT code for the forces and phonopy 4.13 for the interpolation, with our own scripts for the force constants and sums", "known_error": "In our tests of r²SCAN on magnetic insulators, mostly with a U, the highest optical frequency at Γ, without any longitudinal shift, was typically 1% from the measured one and at worst 35% (17 crystals), and the entropy, which lacks the spins' part, up to 22% too low (4)."}, "notes": ["The force constants are from frozen waves at 8 distinct wavevectors, on a superlattice that is at least 12 Å across.", "The LO–TO splitting is from Born charges and ε∞ found by perturbation theory with PBEsol+U, on the crystal as relaxed in PBEsol+U, with a U of 3.9 eV on Mn, so the longitudinal modes and the highest frequency are less sure than the rest.", "The optical frequencies at Γ are without the shift of the longitudinal modes.", "The sums over the modes are given whether or not the crystal survives to each temperature, and leave out anharmonicity, thermal expansion and the spins' part.", "An instability between the calculated wavevectors could be missed, as could a weak one to a uniform strain.", "The Debye temperature is that of a Debye spectrum with the same mean frequency, and can lie far from the usual one, which rests on the sound waves.", "The dispersion's lines are in the reciprocal axes of the conventional cell, and run from Γ up to the wave that doubles the primitive cell. A point with * is interpolated, which is least sure for the lowest branches, and can make a real mode imaginary. At ζ = 0 the longitudinal modes have their shift for that direction. Only the lowest and the highest modes are listed, and … stands for the rest.", "Wavevectors q are in the reciprocal axes of the conventional cell.", "The remaining notes are on the crystal's structure and ground state.", "In our tests on oxides, the gap in r²SCAN with a U missed measured ones by 0.5 eV on average, and was about as often too wide as too narrow.", "r²SCAN+U can choose the wrong magnetic order, or give one to a crystal that really has none."], "caution": "The crystal's structure or ground state is in some doubt; see the notes after the results.", "values": {"has_imaginary_modes": false, "highest_frequency_cm-1": 1216, "optical_frequencies_at_gamma_cm-1": [57, 88, 93, 93, 112, 112, 113, 117, 121, 126, 135, 137, 142, 144, 150, 161, 164, 166, 166, 167, 170, 174, 179, 181, 184, 188, 191, 196, 204, 213, 219, 222, 228, 238, 240, 245, 248, 249, 256, 256, 259, 263, 285, 287, 288, 310, 312, 323, 324, 325, 341, 349, 360, 365, 366, 366, 372, 388, 395, 404, 409, 430, 431, 436, 437, 438, 443, 473, 489, 495, 503, 506, 514, 535, 536, 541, 545, 554, 566, 568, 571, 573, 576, 591, 596, 610, 626, 629, 631, 640, 644, 657, 664, 916, 918, 959, 959, 962, 964, 964, 980, 999, 1000, 1001, 1002, 1012, 1018, 1026, 1035, 1067, 1070, 1098, 1107, 1141, 1167, 1183, 1193], "highest_longitudinal_frequency_at_gamma_cm-1": 1210, "frequencies_at_zone_boundary_cm-1": {"q = (1/2, 0, 1/2)": [37, 37, 63, 78, 82, 89, 95, 102, 110, 110, 111, 111, 120, 125, 136, 137, 137, 140, 152, 166, 170, 172, 172, 178, 180, 186, 193, 194, 197, 202, 210, 213, 218, 219, 223, 230, 233, 235, 243, 249, 253, 254, 261, 261, 276, 279, 285, 292, 308, 318, 324, 325, 327, 347, 350, 358, 364, 367, 386, 387, 388, 394, 401, 411, 427, 431, 438, 440, 442, 443, 474, 493, 495, 498, 503, 510, 535, 538, 542, 544, 548, 568, 570, 571, 579, 589, 600, 602, 604, 618, 622, 642, 647, 650, 661, 666, 916, 918, 954, 962, 964, 964, 964, 990, 992, 999, 1003, 1010, 1025, 1028, 1030, 1034, 1067, 1070, 1103, 1109, 1161, 1167, 1186, 1216], "q = (0, 0, 1/2)": [41, 51, 56, 64, 65, 97, 99, 100, 112, 113, 122, 124, 128, 130, 131, 140, 142, 144, 154, 155, 167, 169, 171, 172, 177, 178, 181, 190, 194, 194, 204, 206, 217, 220, 220, 221, 230, 235, 238, 250, 251, 257, 258, 259, 260, 287, 296, 301, 307, 309, 321, 327, 332, 341, 341, 362, 364, 373, 389, 389, 393, 396, 400, 413, 429, 432, 435, 438, 442, 446, 473, 495, 496, 500, 503, 509, 527, 536, 545, 546, 554, 569, 570, 570, 575, 584, 590, 602, 610, 627, 631, 640, 645, 650, 660, 664, 916, 918, 960, 961, 964, 965, 982, 992, 997, 1000, 1004, 1005, 1016, 1021, 1026, 1035, 1070, 1077, 1107, 1111, 1139, 1183, 1190, 1214], "q = (1/2, 0, 0)": [44, 58, 61, 71, 74, 91, 97, 101, 103, 104, 108, 115, 126, 131, 135, 140, 141, 149, 153, 161, 168, 168, 169, 170, 184, 188, 191, 191, 197, 202, 212, 213, 218, 223, 225, 231, 232, 237, 238, 246, 251, 253, 260, 264, 264, 283, 293, 297, 302, 318, 325, 326, 342, 345, 354, 361, 362, 362, 368, 377, 382, 392, 408, 416, 427, 430, 435, 438, 440, 441, 474, 485, 493, 502, 503, 520, 538, 539, 541, 544, 552, 568, 569, 574, 577, 591, 593, 602, 606, 621, 630, 637, 647, 648, 660, 667, 916, 918, 954, 956, 964, 964, 964, 988, 996, 998, 1001, 1002, 1013, 1028, 1032, 1034, 1066, 1072, 1101, 1104, 1163, 1174, 1184, 1215], "q = (1/2, 1/2, 1/2)": [62, 62, 80, 80, 96, 96, 108, 108, 119, 119, 135, 135, 143, 143, 146, 146, 153, 153, 171, 171, 172, 172, 181, 181, 192, 192, 204, 204, 207, 207, 219, 219, 226, 226, 234, 234, 238, 238, 256, 256, 262, 262, 274, 274, 295, 295, 304, 304, 316, 316, 323, 323, 336, 336, 349, 349, 363, 363, 368, 368, 372, 372, 390, 390, 396, 396, 409, 409, 449, 449, 479, 479, 497, 497, 512, 512, 531, 531, 543, 543, 557, 557, 562, 562, 582, 582, 592, 592, 622, 622, 634, 634, 657, 657, 681, 681, 935, 935, 963, 963, 972, 972, 996, 996, 999, 999, 1012, 1012, 1019, 1019, 1045, 1045, 1080, 1080, 1096, 1096, 1149, 1149, 1190, 1190], "q = (1/2, 1/2, 0)": [68, 68, 87, 87, 98, 98, 112, 112, 120, 120, 139, 139, 142, 142, 146, 146, 149, 149, 165, 165, 171, 171, 177, 177, 188, 188, 201, 201, 215, 215, 218, 218, 221, 221, 231, 231, 251, 251, 252, 252, 269, 269, 273, 273, 294, 294, 310, 310, 317, 317, 318, 318, 332, 332, 348, 348, 365, 365, 367, 367, 375, 375, 384, 384, 390, 390, 414, 414, 444, 444, 481, 481, 503, 503, 508, 508, 528, 528, 545, 545, 552, 552, 568, 568, 583, 583, 588, 588, 623, 623, 636, 636, 657, 657, 680, 680, 938, 938, 962, 962, 972, 972, 995, 995, 1000, 1000, 1008, 1008, 1020, 1020, 1047, 1047, 1074, 1074, 1097, 1097, 1151, 1151, 1190, 1190], "q = (0, 1/2, 1/2)": [72, 72, 93, 93, 104, 104, 111, 111, 119, 119, 133, 133, 134, 134, 141, 141, 151, 151, 157, 157, 166, 166, 185, 185, 197, 197, 200, 200, 206, 206, 219, 219, 224, 224, 229, 229, 241, 241, 256, 256, 268, 268, 272, 272, 294, 294, 298, 298, 319, 319, 323, 323, 339, 339, 347, 347, 358, 358, 365, 365, 376, 376, 386, 386, 398, 398, 407, 407, 450, 450, 479, 479, 503, 503, 512, 512, 532, 532, 544, 544, 553, 553, 565, 565, 581, 581, 586, 586, 623, 623, 634, 634, 664, 664, 672, 672, 934, 934, 966, 966, 972, 972, 997, 997, 1002, 1002, 1009, 1009, 1028, 1028, 1050, 1050, 1074, 1074, 1100, 1100, 1149, 1149, 1182, 1182], "q = (0, 1/2, 0)": [79, 79, 92, 92, 100, 100, 101, 101, 118, 118, 134, 134, 138, 138, 141, 141, 154, 154, 162, 162, 167, 167, 183, 183, 184, 184, 204, 204, 205, 205, 218, 218, 224, 224, 235, 235, 244, 244, 252, 252, 267, 267, 283, 283, 301, 301, 303, 303, 308, 308, 324, 324, 335, 335, 345, 345, 360, 360, 364, 364, 375, 375, 382, 382, 390, 390, 413, 413, 445, 445, 479, 479, 511, 511, 512, 512, 530, 530, 546, 546, 558, 558, 563, 563, 578, 578, 587, 587, 625, 625, 635, 635, 662, 662, 672, 672, 937, 937, 966, 966, 972, 972, 997, 997, 1002, 1002, 1009, 1009, 1023, 1023, 1047, 1047, 1084, 1084, 1100, 1100, 1143, 1143, 1183, 1183]}, "dispersion_cm-1": {"(ζ, 0, 0)": {"ζ = 0": [0, 0, 0, 57, 88, 93, 93, 112, 112, 113, 121, 123, 126, 135, 142, 144, 150, "…", 1108, 1141, 1182, 1183, 1210], "ζ = 1/4*": [29, 42, 43, 62, 80, 92, 98, 106, 106, 109, 116, 116, 119, 135, 137, "…", 1107, 1152, 1180, 1184, 1213], "ζ = 1/2": [44, 58, 61, 71, 74, 91, 97, 101, 103, 104, 108, 115, 126, 131, 135, "…", 1104, 1163, 1174, 1184, 1215]}, "(0, ζ, 0)": {"ζ = 0": [0, 0, 0, 57, 88, 93, 97, 112, 112, 113, 117, 121, 126, 135, 137, 142, 144, "…", 1107, 1141, 1167, 1183, 1193], "ζ = 1/4*": [47, 53, 62, 90, 96, 99, 107, 113, 121, 122, 126, 127, 129, 134, 139, "…", 1105, 1138, 1159, 1182, 1188], "ζ = 1/2": [79, 79, 92, 92, 100, 100, 101, 101, 118, 118, 134, 134, 138, 138, 141, 141, 154, 154, 162, 162, 167, 167, 183, 183, 184, 184, 204, 204, 205, 205, "…", 1047, 1047, 1083, 1083, 1100, 1100, 1143, 1143, 1183, 1183]}, "(0, 0, ζ)": {"ζ = 0": [0, 0, 0, 57, 88, 93, 93, 112, 112, 113, 121, 122, 126, 135, 138, 142, 144, "…", 1108, 1141, 1183, 1189, 1207], "ζ = 1/4*": [26, 29, 55, 62, 81, 83, 96, 109, 111, 114, 117, 122, 125, 129, 135, "…", 1109, 1140, 1183, 1190, 1210], "ζ = 1/2": [41, 51, 56, 64, 65, 97, 99, 99, 112, 113, 121, 124, 128, 130, 131, "…", 1111, 1139, 1183, 1190, 1214]}}, "density_of_states": {"bin_width_cm-1": 100, "percent_of_modes": [5, 19, 16, 13, 8, 12, 7, 0, 0, 8, 8, 4, 0]}, "mean_frequency_cm-1": 472, "mean_frequency_by_element_cm-1": {"Ca": 186, "Mn": 267, "P": 639, "O": 503}, "debye_temperature_of_the_mean_frequency_K": 906, "widest_gap_cm-1": 235, "branch_groups": [{"branches": 70, "range_cm-1": [0, 465], "kinetic_energy_percent": {"O": 59, "Mn": 23}}, {"branches": 26, "range_cm-1": [473, 681], "kinetic_energy_percent": {"O": 75, "P": 19}}, {"branches": 2, "range_cm-1": [916, 940], "kinetic_energy_percent": {"O": 63, "P": 37}}, {"branches": 16, "range_cm-1": [954, 1084], "kinetic_energy_percent": {"O": 75, "P": 25}}, {"branches": 2, "range_cm-1": [1095, 1128], "kinetic_energy_percent": {"O": 61, "P": 39}}, {"branches": 4, "range_cm-1": [1137, 1216], "kinetic_energy_percent": {"O": 62, "P": 38}}], "zero_point_energy_meV_per_atom": 87.9, "vibrational_free_energy_meV_per_atom": {"50 K": 88, "100 K": 86, "200 K": 79, "298 K": 65, "600 K": -10, "1000 K": -161}, "vibrational_entropy_J_per_K_mol_atoms": {"50 K": 1.0, "100 K": 4.0, "200 K": 10.7, "298 K": 16.6, "600 K": 30.2, "1000 K": 41.8}, "isochoric_heat_capacity_J_per_K_mol_atoms": {"50 K": 2.3, "100 K": 6.6, "200 K": 12.9, "298 K": 16.6, "600 K": 21.8, "1000 K": 23.6}, "isochoric_specific_heat_at_298_K_J_per_g_K": 0.658, "mean_on_site_force_constant_N_per_m": {"Ca": 99, "Mn": 305, "P": 992, "O": 335}, "rms_displacement_along_one_axis_at_298_K_Å": {"Ca": 0.105, "Mn": 0.089, "P": 0.08, "O": 0.105}, "rms_displacement_along_one_axis_at_0_K_Å": {"Ca": 0.053, "Mn": 0.041, "P": 0.041, "O": 0.06}, "rms_displacement_by_axis_at_298_K_Å": {"Ca": {"a": 0.13, "b": 0.092, "c": 0.09}, "Mn": {"a": 0.112, "b": 0.063, "c": 0.089}, "P": {"a": 0.101, "b": 0.066, "c": 0.072}, "O": {"a": 0.121, "b": 0.092, "c": 0.103}}}, "structure": {"cell": {"a": 7.357, "b": 6.221, "c": 10.271, "beta": 98.58}, "sites": [["Ca", "2e", 0.3386, 0.25, 0.8063], ["Mn", "2a", 0, 0, 0], ["Mn", "2e", 0.3223, 0.25, 0.226], ["Mn", "2e", 0.7662, 0.25, 0.4222], ["P", "2e", 0.2253, 0.25, 0.4947], ["P", "2e", 0.6748, 0.25, 0.1024], ["P", "2e", 0.7645, 0.25, 0.7466], ["O", "2e", 0.0484, 0.25, 0.3988], ["O", "2e", 0.1145, 0.25, 0.0902], ["O", "2e", 0.39, 0.25, 0.4176], ["O", "2e", 0.4907, 0.25, 0.018], ["O", "2e", 0.6312, 0.25, 0.2463], ["O", "2e", 0.8133, 0.25, 0.6084], ["O", "2e", 0.9408, 0.25, 0.8465], ["O", "4f", 0.212, 0.5462, 0.9122], ["O", "4f", 0.2457, 0.0586, 0.594], ["O", "4f", 0.3571, 0.5566, 0.2264]], "relaxed_in": "r²SCAN+U (U = 1.7 eV on Mn)", "starting_structure": "a calculated one from the Materials Project"}, "ground_state": {"method": "r²SCAN+U", "program": "dft", "energy_above_hull_meV_per_atom": 3, "magnetic_order": "ferromagnetic", "kind_of_order_is_decided_in_this_method": false}, "notes_on_the_results": {"notes": ["The zone's boundary is listed only where a wave doubles the cell. The softest mode there has 42% of its kinetic energy on O, 38% on Mn and 11% on Ca.", "The forces are those of its calculated ferromagnetic order at 0 K.", "The remaining notes are on the crystal's structure and ground state.", "The magnetic order is undecided, since the lowest states are too close to rank with confidence.", "The gap depends on the order: in r²SCAN+U and on the same k-points, another state, with opposed spins and no net moment, has a gap that is 0.06 eV wider."]}, "run_times": {"this_property": ["r²SCAN+U single point, 313 runs (spin-polarised): from 70 s (40 atoms, 128 k-points) to 21 min (80 atoms, 64 k-points) on 16 vCPUs, summing to 30 h.", "PBEsol+U single point, 2 runs (40 atoms, 18 k-points, spin-polarised): 50 to 53 s each on 4 vCPUs (Intel Xeon).", "PBEsol+U single point, 2 runs (40 atoms, spin-polarised): 42 s (80 k-points) and 47 s (96 k-points) on 16 vCPUs (Intel Xeon).", "PBEsol+U search for the lowest filling of the orbitals (40 atoms, 8 k-points, spin-polarised, light settings): 73 s on 4 vCPUs (Intel Xeon).", "PBEsol+U relaxation (40 atoms, 48 k-points, spin-polarised, 9 steps): 35 s on 16 vCPUs (AMD EPYC).", "PBEsol+U single point with band energies, 2 runs (40 atoms, 80 k-points, spin-polarised): 52 s (bands at 6 k-points) and 2.7 min (bands at 99 k-points) on 16 vCPUs (Intel Xeon).", "PBEsol+U DFPT permittivity and Born charges with their ground state (40 atoms, 80 k-points, further k-points of its own for the field's response, spin-polarised): 9.2 min on 16 vCPUs (Intel Xeon).", "phonopy, phonon spectrum and thermal properties from given force constants (40 atoms): 15 s on 4 vCPUs (AMD EPYC).", "phonopy, phonon density of states from given force constants (40 atoms): 6 s on 4 vCPUs (AMD EPYC).", "phonopy, phonon dispersion from given force constants (40 atoms): 2 s on 4 vCPUs (AMD EPYC).", "Together these used 486 vCPU-hours."]}}